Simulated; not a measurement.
{"material": "amorphous Si₁₁As₈Te₈₁", "family": "selector and phase-change alloys", "design": {"base": "Te", "second": "As", "second_percent": 8, "third": "Si", "third_percent": 11, "fourth": null, "fourth_percent": 0}, "nominal_atomic_percent": {"As": 8.0, "Si": 11.0, "Te": 81.0}, "method": "A learned potential (a NEP) cooled 6 melts of about 100 atoms (starting temperature 1200 K) at 0.7 K/ps, under 0.3 GPa, and another, PET-MAD, annealed them. r²SCAN+rVV10 then relaxed each glass's atoms and volume at 0 K. The melts were cooled under a load, which was chosen to bring six trial glasses near their measured densities. So fast a quench leaves more disorder than a real glass has, and the composition may really crystallise or unmix. VASP then calculated the cells in r²SCAN+rVV10 at one k-point, without spin. A cell counts as relaxed if no force is over 0.15 eV/Å. A learned potential proposes how the ions follow a strain or a field, and directions in which it slides are pinned. That can leave one cell's modulus a fifth too high. The moduli are Voigt's averages, an upper bound. Neighbours are counted within 0.4 Å of the sum of their covalent radii but not across four-membered rings, and their means are over the atoms. The mean bond length averages each kind of bond's median. The formation energy is from the elements' crystals and molecules, whose runs had their own cutoff and k-meshes, with no correction. The electrons' responses are plain r²SCAN's. The spectrum is of independent electrons on a finer mesh, with the empty bands raised by HSE06's shift. Tauc's line is fitted where α is 100,000 to 400,000 per cm. The index is at 1550 nm, from that spectrum alone. The index leaves out the defects' absorption, below the Tauc gap or under 0.25 eV in r²SCAN. A nearly gapless cell's index can be a fifth from the others'.", "check_against_measurements": {"summary": "Against measurements on chalcogenide films and glasses, this method's mean error, and its root-mean-square error in a change, were: density 3% low and 4% (32 cases, and 1 with no value); Young's modulus 14% low and 20% (32 cases); index 7% high and 11% (18 cases); dielectric constant κ 4% high and 24% (8 cases, and 2 with no value); Tauc gap 22% low and 29% (27 cases). Over amorphous materials of all sorts, they were 1% high and 2% for 50 bond lengths, and 1% high and 13% for 53 coordination numbers. Between like materials the Tauc gap did no better than predicting no change. There were too few cases to judge dielectric constant κ. No formation energy or thermal conductivity was compared.", "properties": {"density": {"bar": "met", "least_change_taken_as_resolved": "10%"}, "Young's modulus": {"bar": "missed, with an error in a change of 20%, against a bar of 13% and 44% for predicting no change", "least_change_taken_as_resolved": "22%"}, "refractive index": {"bar": "missed, with an error in a change of 11%, against a bar of 3.5% and 22% for predicting no change", "least_change_taken_as_resolved": "13%"}, "mean bond length": {"bar": "missed, with an error in a change of 2.7% among films, against a bar of 2% and 22% for predicting no change", "least_change_taken_as_resolved": "4%"}, "mean coordination number": {"bar": "missed, with an error in a change of 13% (15% among films), against a bar of 10% and 69% for predicting no change", "least_change_taken_as_resolved": "17%"}}, "failed": {"Tauc gap, between like materials": "an error in a change of 29%, against a bar of 9% and 24% for predicting no change"}}, "remarks": ["Tauc's line is fitted to the cells' mean r²SCAN spectrum of independent electrons, raised by that much, where α is 100,000 to 400,000 cm⁻¹."], "density_g_per_cm3": {"mean": 5.283, "standard_error": 0.025, "cells": 6}, "youngs_modulus_gpa": {"mean": 18.636, "standard_error": 0.83, "cells": 6}, "refractive_index": {"mean": 4.338, "standard_error": 0.028, "cells": 4}, "tauc_gap_ev": {"mean": 0.629, "standard_error": 0.013, "cells": 4}, "mean_coordination": {"mean": 2.45, "standard_error": 0.026, "cells": 6}, "mean_bond_length_angstrom": {"mean": 2.698, "standard_error": 0.003, "cells": 6}, "formation_energy_ev_per_atom": {"mean": 0.084, "standard_error": 0.002, "cells": 6}, "reuss_lower_bound_on_youngs_modulus_gpa": 16.323, "neighbours": {"As": {"As": {"number": 0.292, "median_distance_angstrom": 2.515}, "Si": {"number": 0.458, "median_distance_angstrom": 2.393}, "Te": {"number": 2.333, "median_distance_angstrom": 2.66}}, "Si": {"As": {"number": 0.333, "median_distance_angstrom": 2.393}, "Si": {"number": 0.152, "median_distance_angstrom": 2.342}, "Te": {"number": 3.515, "median_distance_angstrom": 2.538}}, "Te": {"As": {"number": 0.23, "median_distance_angstrom": 2.66}, "Si": {"number": 0.477, "median_distance_angstrom": 2.538}, "Te": {"number": 1.469, "median_distance_angstrom": 2.842}}}, "spectrum": {"note": "Near and below the gap it includes the defect states that so fast a quench leaves.", "photon_energy_ev": [0.1, 0.6, 1.1, 1.6, 2.1, 2.6, 3.1, 3.6], "epsilon_2": [0.0, 8.414, 7.263, 12.76, 16.133, 16.485, 14.083, 11.066]}, "notes_on_the_results": {"remarks": ["Cell 1 gave no response to a field. Its gap in r²SCAN is under 0.25 eV, which is too narrow for a finite field.", "Cell 2 gave no response to a field. The electrons didn't reach self-consistency.", "Cell 3 gave no response to a field. Its gap in r²SCAN is under 0.25 eV, which is too narrow for a finite field.", "Cell 4 gave no response to a field. Its gap in r²SCAN is under 0.25 eV, which is too narrow for a finite field.", "HSE06's highest filled and lowest empty levels at Γ, which may be a defect's, lie 0.32, 0.90, 0.36, 0.39 eV apart in the cells. It puts the six levels on each side of the gap 0.30 eV further apart, on average, than r²SCAN does.", "The cells' own indices are 4.263, 4.412, 4.349, 4.386, and those cells' mean density is 5.274 g/cm³.", "These cells' mean spectrum absorbs at the index's wavelength (α is about 50,000 cm⁻¹), so that figure is the real part."]}, "run_times": ["melt and quench on a learned NEP in LAMMPS, and an anneal on PET-MAD-S 1.6, 6 runs (100 atoms): 785 to 2,412 s each on 4 vCPUs (AMD EPYC).", "r²SCAN+rVV10 relaxation in VASP, 6 runs (100 atoms): 1,087 to 3,372 s each on 16 vCPUs (AMD EPYC).", "a step, with no result, 4 runs: 130 to 13,209 s each on 16 vCPUs (AMD EPYC).", "r²SCAN+rVV10 elastic constants in VASP, 6 runs (100 atoms): 1,066 to 2,605 s each on 16 vCPUs (AMD EPYC, Intel Xeon).", "HSE06 levels in VASP, 4 runs (100 atoms): 177 to 293 s each on 16 vCPUs (AMD EPYC, Intel Xeon).", "r²SCAN optical spectrum in VASP, 4 runs (100 atoms): 564 to 883 s each on 16 vCPUs (AMD EPYC, Intel Xeon)."]}